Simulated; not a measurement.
{"formula": "TeO2", "space_group": "P2_12_12_1", "property": "relaxed structure and formation energy", "method": {"name": "r²SCAN", "program": "our DFT code", "known_error": "On oxides and halides in our tests, it missed measured formation enthalpies by 0.07 eV per atom and volumes by 1% on average. Its competing phases and elements may have used one too. Put on one zero, their energies agreed within 0.13 meV per atom in nine of ten, but about one magnetic run in fifty ended in another state."}, "notes": ["A learned potential took the relaxation's first steps, and DFT finished it. No distortion of lower symmetry was looked for, except any that an order of spins or orbitals brings, so the crystal may be unstable against one.", "The values with spin–orbit coupling rest on a further run, with no atom moved. All the others leave it out. In our tests on six compounds, our DFT code and VASP differed by 0.01 eV per atom on average in the coupling's effect on the formation energy.", "The hull is built from a list of measured and predicted phases of these elements, in the same method. Most of those were relaxed by a learned potential and then loosely by DFT, which in a few left the potential's cell as it was.", "A label such as O1 counts that element's sites, in the structure's order.", "The formation energy is relative to trigonal Te and O₂ molecules.", "The gap in r²SCAN is typically 20 to 30% too narrow, by our tests.", "With spin–orbit coupling a gap in r²SCAN is usually too narrow, so it needn't be nearer the real one than the gap without."], "structure": {"cell": {"a": 4.433, "b": 4.882, "c": 8.785}, "sites": [["Te", "4a", 0.1184, 0.0321, 0.3975], ["O", "4a", 0.1712, 0.2464, 0.2246], ["O", "4a", 0.2252, 0.3572, 0.5397]], "relaxed_in": "r²SCAN", "before_relaxation": {"source": "a measured one from the Crystallography Open Database", "space_group": "P2_12_12_1", "cell": {"a": 4.351, "b": 4.898, "c": 8.576}, "sites": [["Te", "4a", 0.1358, 0.0304, 0.3984], ["O", "4a", 0.173, 0.241, 0.219], ["O", "4a", 0.227, 0.355, 0.536]]}}, "values": {"formation_energy_eV_per_atom": -1.058, "energy_above_hull_meV_per_atom": 0, "cohesive_energy_eV_per_atom": 3.71, "band_gap_eV": 3.49, "gap_is_direct": false, "least_direct_gap_eV": 3.67, "density_g_per_cm3": 5.58, "volume_Å3_per_atom": 15.84, "magnetic_order": "none", "formation_energy_with_spin_orbit_eV_per_atom": -1.038, "band_gap_with_spin_orbit_eV": 3.36, "least_direct_gap_with_spin_orbit_eV": 3.53, "dimensions_of_bonding": 3, "is_polar": false, "nearest_neighbours_Å": {"Te–O": 1.86}, "neighbours": {"Te": "4 O at 1.86 to 2.18 Å", "O1": "2 Te at 1.86 and 2.18 Å (134° apart)", "O2": "2 Te at 1.91 and 2.07 Å (127° apart)"}, "lowest_mixture_of_other_formulas": [{"formula": "Te4O9", "space_group": "R-3", "share_of_atoms": 0.963, "formation_energy_eV_per_atom": -1.032, "structure_is_from": "the Materials Project"}, {"formula": "Te", "share_of_atoms": 0.037}], "energy_above_that_mixture_meV_per_atom": -64}, "measured": ["Measured at an unlisted temperature: a = 4.351 Å, b = 4.898 Å and c = 8.576 Å (Champarnaud-Mesjard et al., Journal of Physics and Chemistry of Solids 61, 1499, 2000; COD 1520934). The relaxed volume is 4.0% larger. In the measured cell, the relaxed fractional coordinates put every atom within 0.08 Å of its measured place.", "Measured on TeO2 (P41212): cohesive energy 3.57 eV per atom (heats of formation).", "Measured on TeO2 (P41212): cohesive energy 241.8 kcal/mol.", "Measured on TeO2 (tetragonal, P41212): density 5.99 g/cm³ (298 K, X-ray density).", "Measured on TeO2 (P41212): density 5.9 g/cm³.", "Measured on TeO2 (tetragonal 422, P41212): density 5990 kg/m³.", "Measured on TeO2 (P41212): formation enthalpy -77.69 kcal/mol (298 K).", "Measured on TeO2 (P41212): formation enthalpy -321.9 kJ/mol (selected average of published calorimetric and EMF values).", "Measured on TeO2 (P41212): formation enthalpy -77.3 kcal/mol (298 K).", "Measured on TeO2 (α, P41212): optical gap 3.75 eV.", "Measured on TeO2 (amorphous): optical gap 3.37 eV.", "Measured on TeO2 (amorphous): optical gap 3.79 eV (UV optical absorption).", "Measured on TeO2 (alpha-TeO2 (paratellurite), P41212): smallest direct gap 3.79 eV (powder, diffuse reflectance spectroscopy).", "Measured: volume 15.23 Å³/atom (diffraction)."], "notes_on_the_results": {"notes": ["Through its 4 O, Te shares corners with 4 Te (Te–O–Te 127 to 134°).", "Another structure of this formula, a measured one (COD 1530871) in space group P4_32_12, lies 1 meV per atom above the crystal, which counts as a tie, and its volume is about 5% smaller.", "The relaxed crystal is itself among the listed phases, one from the Materials Project, and the Materials Project or the COD lists a sample in its space group.", "No moments survive from a start with parallel spins.", "The band gap is indirect, from a point near k = (0.12, 0, 0) to a point near k = (0.37, 0.31, 0). The least direct gap lies at a point near k = (0.35, 0.26, 0). Here k is in the reciprocal axes of the conventional cell."]}, "run_times": {"relaxation_and_ground_state": ["Our DFT code, r²SCAN single point, 3 runs (12 atoms): from 5 s (36 k-points) to 15 s (216 k-points) on 4 vCPUs, summing to 34 s.", "Our DFT code, r²SCAN relaxation (12 atoms, 48 k-points, 8 steps): 24 s on 4 vCPUs (Intel Xeon Platinum 8488C).", "Our DFT code, r²SCAN single point with band energies, 3 runs (12 atoms, 48 k-points): from 14 s (bands at 22 k-points) to 31 s (bands at 86 k-points) on 4 vCPUs (Intel Xeon), summing to 59 s.", "Our DFT code, r²SCAN+SOC single point with band energies (12 atoms, 36 k-points, bands at 17 k-points): 52 s on 4 vCPUs (Intel Xeon Platinum 8259CL).", "Our DFT code, r²SCAN+SOC single point with band energies (12 atoms, 36 k-points, with a search for the band edges over many further k-points): 15 s on 16 vCPUs (Intel Xeon).", "Together these used 15 vCPU-minutes."]}}